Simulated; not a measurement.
{"formula": "AgSn2Se4", "space_group": "Fd-3m", "property": "relaxed structure and formation energy", "method": {"name": "r²SCAN+rVV10", "program": "dft"}, "notes": ["A learned potential took the relaxation's first steps, and DFT finished it. No distortion of lower symmetry was looked for, except any that an order of spins or orbitals brings, so the crystal may be unstable against one.", "The values with spin–orbit coupling rest on a further run, with no atom moved. All the others leave it out.", "The hull is built from a list of measured and predicted phases of these elements, in the same method. Most of those were relaxed by a learned potential and then loosely by DFT, which in a few left the potential's cell as it was.", "In our tests the cohesive energies of 22 transition metals missed by 0.4 eV per atom on average, and a compound carries its elements' errors in proportion.", "The states at the Fermi level are averaged over about 0.1 eV.", "The formation energy is relative to fcc Ag, grey Sn and trigonal Se.", "Our list of phases has no other structure of this formula, so none was compared."], "structure": {"origin_choice": 2, "cell": {"a": 11.374}, "sites": [["Ag", "8a", 0.125, 0.125, 0.125], ["Sn", "16d", 0.5, 0.5, 0.5], ["Se", "32e", 0.256, 0.256, 0.256]], "relaxed_in": "r²SCAN+rVV10", "before_relaxation": {"source": "a calculated one from the Alexandria database", "space_group": "Fd-3m", "origin_choice": 2, "cell": {"a": 11.555}, "sites": [["Ag", "8a", 0.125, 0.125, 0.125], ["Sn", "16d", 0.5, 0.5, 0.5], ["Se", "32e", 0.2564, 0.2564, 0.2564]]}}, "values": {"formation_energy_eV_per_atom": -0.341, "energy_above_hull_meV_per_atom": 52, "cohesive_energy_eV_per_atom": 3.33, "band_gap_eV": 0.0, "states_at_fermi_level_per_eV_per_atom": 0.44, "unenhanced_sommerfeld_coefficient_mJ_per_K2_per_mol_of_atoms": 1.04, "density_g_per_cm3": 5.97, "volume_Å3_per_atom": 26.27, "magnetic_order": "none", "formation_energy_with_spin_orbit_eV_per_atom": -0.336, "band_gap_with_spin_orbit_eV": 0.0, "states_at_fermi_level_with_spin_orbit_per_eV_per_atom": 0.44, "dimensions_of_bonding": 3, "is_polar": false, "nearest_neighbours_Å": {"Ag–Se": 2.58, "Sn–Se": 2.78}, "neighbours": {"Ag": "4 Se at 2.58 Å [AgSe₄ tetrahedron]", "Sn": "6 Se at 2.78 Å [SnSe₆ octahedron]", "Se": "1 Ag at 2.58 Å and 3 Sn at 2.78 Å"}, "lowest_mixture_of_other_formulas": [{"formula": "AgSnSe2", "space_group": "R-3m", "share_of_atoms": 0.571, "formation_energy_eV_per_atom": -0.357, "structure_is_from": "the Materials Project"}, {"formula": "SnSe2", "space_group": "P-3m1", "share_of_atoms": 0.429, "formation_energy_eV_per_atom": -0.443, "structure_is_from": "the Materials Project"}], "energy_above_that_mixture_meV_per_atom": 52}, "notes_on_the_results": {"notes": ["Through its 4 Se, Ag shares corners with 12 Sn. Through its 6 Se, Sn shares edges with 6 Sn, and corners with 6 Ag.", "No lower state came from starting with parallel or opposed spins."], "on_the_method": {"known_error": "On compounds with a large volume per atom in our tests, it missed measured formation enthalpies by 0.06 eV per atom and volumes by 1.7% on average. Its competing phases and elements may have used any of our builds. Put on one zero, their energies agreed within 0.13 meV per atom in nine of ten, but about one magnetic run in fifty ended in another state."}}, "run_times": {"relaxation_and_ground_state": ["The learned potential PET-MAD, first guess at the structure, which DFT may not use (14 atoms): 14 s on 4 vCPUs (AMD EPYC).", "r²SCAN+rVV10 single point, 7 runs (14 atoms): from 8 s (5×5×5 k-mesh, light settings) to 15 s (3×3×3 k-mesh, spin-polarised) on 4 vCPUs (AMD EPYC), summing to 81 s.", "r²SCAN+rVV10 single point, 3 runs (spin-polarised, light settings): from 11 s (14 atoms, 5×5×5 k-mesh) to 28 s (28 atoms, 54 k-points) on 16 vCPUs (AMD EPYC), summing to 67 s.", "r²SCAN+rVV10 relaxation (14 atoms, 5×5×5 k-mesh, 5 steps): 13 s on 16 vCPUs (Intel Xeon).", "r²SCAN+rVV10 single point with band energies (14 atoms, 5×5×5 k-mesh, bands at 29 k-points): 8 s on 16 vCPUs (AMD EPYC).", "r²SCAN+rVV10 single point with density of states (14 atoms, 4×4×4 k-mesh, 8×8×8 k-mesh for the density of states): 7 s on 16 vCPUs (AMD EPYC).", "r²SCAN+rVV10+SOC single point with density of states (14 atoms, 4×4×4 k-mesh, 8×8×8 k-mesh for the density of states): 27 s on 16 vCPUs (AMD EPYC).", "Together these used 39 vCPU-minutes."]}}